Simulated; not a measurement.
{"formula": "LaFeAl4", "space_group": "P2_1/m", "property": "altermagnetism and spin splitting", "method": {"name": "r²SCAN", "program": "dft", "known_error": "Its classing of a given order agreed with a second analysis for all 137 antiferromagnets in our tests, so it is as sure as the calculated order and structure."}, "notes": ["The remaining notes are on the crystal's structure and ground state.", "r²SCAN puts the magnetic metals Cr, Fe and Co too low in energy beside many of their compounds, so one that has been made can seem unstable, most of all where that element is among its competing phases.", "r²SCAN can give a metal moments that are too large, or that the real one lacks, and can choose the wrong order."], "values": {"is_altermagnet": false, "largest_spin_moment_within_a_sphere_μB": 2.06}, "structure": {"cell": {"a": 4.21, "b": 6.657, "c": 8.292, "beta": 103.54}, "sites": [["La", "2e", 0.3952, 0.25, 0.7689], ["Fe", "2e", 0.6927, 0.25, 0.453], ["Al", "2a", 0, 0, 0], ["Al", "2e", 0.5788, 0.25, 0.1607], ["Al", "4f", 0.1664, 0.0566, 0.3764]], "relaxed_in": "r²SCAN", "starting_structure": "a guess, made by putting other elements into a known structure and scaling its cell"}, "ground_state": {"method": "r²SCAN", "program": "dft", "energy_above_hull_meV_per_atom": 97, "magnetic_order": "antiferromagnetic"}, "notes_on_the_results": {"notes": ["In the calculated order, spins are parallel out to 3.86 Å, and opposed in all of the Fe–Fe pairs at 4.18 Å and in all at 4.21 Å. The real crystal's pattern can be another.", "It isn't an altermagnet, since a translation takes one spin's atoms to the other's, which makes the two spins' bands the same at every k-point. None of the orders that were searched is one.", "The remaining notes are on the crystal's structure and ground state.", "The crystal's relaxation began in space group Cmcm with 12 atoms in the primitive cell, and didn't keep that symmetry.", "Another structure of this formula, one built by analogy with a form of LaCoAl₄, in space group Pmma, lies 68 meV per atom below the crystal."]}}